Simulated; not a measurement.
{"formula": "Tl5Nb2S4Br9", "space_group": "Immm", "property": "electric field gradients and quadrupole couplings", "method": {"name": "r²SCAN+rVV10", "program": "dft", "known_error": "In our tests on 74 crystals, 83 quadrupole couplings of various elements lay typically 10% from the measured ones, and within 25% four times in five, though small ones can be far off."}, "notes": ["The gradients are for atoms at rest. Vzz is the tensor's principal value of largest size. A coupling is the size of eQVzz/h, for the isotope's tabulated quadrupole moment Q (Stone, IAEA, INDC(NDS)-0833, 2021). A site's number counts its element's sites in the structure's order.", "Spin–orbit coupling is left out, which can move the gradients at and beside Tl. In our tests it moved some heavy elements' by next to nothing, and Bi's in Bi₂Se₃ by over half.", "We haven't compared a gradient at Tl1 and Tl2 with measurement, so the known error doesn't cover it.", "The remaining notes are on the crystal's structure and ground state.", "The gap in r²SCAN+rVV10 is typically 20 to 30% too narrow, by our tests."], "caution": "Some of these results are doubtful; see the notes after them.", "structure": {"cell": {"a": 7.139, "b": 10.101, "c": 15.888}, "sites": [["Tl", "2a", 0, 0, 0], ["Tl", "8l", 0, 0.282, 0.3364], ["Nb", "4j", 0.5, 0, 0.4098], ["S", "8n", 0.2496, 0.4003, 0], ["Br", "2b", 0, 0.5, 0.5], ["Br", "8l", 0, 0.2342, 0.1353], ["Br", "8m", 0.2494, 0, 0.2839]], "relaxed_in": "r²SCAN+rVV10", "starting_structure": "a calculated one from the Materials Project"}, "values": {"sites": {"Tl1": {"Vzz_1e21_V_per_m2": 9.62, "asymmetry": 0.84}, "Tl2": {"Vzz_1e21_V_per_m2": -5.74, "asymmetry": 0.43}, "Nb": {"Vzz_1e21_V_per_m2": 10.7, "asymmetry": 0.24, "isotope": "93Nb", "quadrupole_coupling_size_MHz": 83.2, "highest_NQR_line_MHz": 13.8}, "S": {"Vzz_1e21_V_per_m2": 18.3, "asymmetry": 0.21, "isotope": "33S", "quadrupole_coupling_size_MHz": 30.6, "highest_NQR_line_MHz": 15.4}, "Br1": {"Vzz_1e21_V_per_m2": -1.87, "asymmetry": 0.68, "Vzz_axis": "along b", "isotope": "79Br", "quadrupole_coupling_size_MHz": 14.0, "highest_NQR_line_MHz": 7.52}, "Br2": {"Vzz_1e21_V_per_m2": 22.6, "asymmetry": 0.25, "Vzz_axis": "towards a neighbouring Nb", "isotope": "79Br", "quadrupole_coupling_size_MHz": 168, "highest_NQR_line_MHz": 85.0}, "Br3": {"Vzz_1e21_V_per_m2": 17.5, "asymmetry": 0.17, "Vzz_axis": "towards a neighbouring Nb", "isotope": "79Br", "quadrupole_coupling_size_MHz": 131, "highest_NQR_line_MHz": 65.6}}}, "ground_state": {"method": "r²SCAN+rVV10", "program": "dft", "energy_above_hull_meV_per_atom": 4, "magnetic_order": "none"}, "notes_on_the_results": {"notes": ["By Löwdin's projections, Br1's p orbital along the axis of Vzz holds 1.82 electrons, and the two across it 1.80 each on average; Br2's p orbital along the axis of Vzz holds 1.66 electrons, and the two across it 1.83 each on average; Br3's p orbital along the axis of Vzz holds 1.69 electrons, and the two across it 1.82 each on average. These counts move charge from anions to cations, so they compare only between sites with like neighbours, and to about 0.03 electron. In our tests an imbalance of under 0.2 electron followed the gradient poorly.", "Where the asymmetry is near 1, Vzz's sign and axis say little."]}, "run_times": {"this_property": ["r²SCAN+rVV10 single point with electric field gradients (20 atoms, 72 k-points): 12 s on 16 vCPUs (AMD EPYC).", "r²SCAN+rVV10 single point (20 atoms, 72 k-points): 17 s on 16 vCPUs (AMD EPYC).", "Together these used 7.7 vCPU-minutes."]}}